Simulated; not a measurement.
{"formula": "ZrTiSi2", "space_group": "P2_1/m", "property": "relaxed structure and formation energy", "method": {"name": "r²SCAN", "program": "dft", "known_error": "On alloys and other crystals with few anions or none in our tests, it missed measured formation enthalpies by 0.05 eV per atom and volumes by 1.5% on average. Its competing phases and elements may have used any of our builds. Put on one zero, their energies agreed within 0.13 meV per atom in nine of ten, but about one magnetic run in fifty ended in another state."}, "notes": ["A learned potential took the relaxation's first steps, and DFT finished it. No distortion of lower symmetry was looked for, except any that an order of spins or orbitals brings, so the crystal may be unstable against one.", "The hull is built from a list of measured and predicted phases of these elements, in the same method. Most of those were relaxed by a learned potential and then loosely by DFT, which in a few left the potential's cell as it was.", "In our tests the cohesive energies of 22 transition metals missed by 0.4 eV per atom on average, and a compound carries its elements' errors in proportion.", "The states at the Fermi level are averaged over about 0.1 eV.", "A label such as Si1 counts that element's sites, in the structure's order.", "The formation energy is relative to ω-Zr (lower in r²SCAN than its usual form), ω-Ti (lower in r²SCAN than its usual form) and diamond Si."], "values": {"formation_energy_eV_per_atom": -0.85, "energy_above_hull_meV_per_atom": 38, "cohesive_energy_eV_per_atom": 5.78, "band_gap_eV": 0.0, "states_at_fermi_level_per_eV_per_atom": 0.24, "unenhanced_sommerfeld_coefficient_mJ_per_K2_per_mol_of_atoms": 0.57, "density_g_per_cm3": 4.98, "volume_Å3_per_atom": 16.29, "magnetic_order": "none", "dimensions_of_bonding": 3, "is_polar": false, "nearest_neighbours_Å": {"Si–Si": 2.41, "Ti–Si": 2.61, "Zr–Si": 2.68}, "neighbours": {"Zr": "7 Si at 2.68 to 2.85 Å, 6 Ti at 3.30 to 3.67 Å and 2 Zr at 3.31 Å", "Ti": "7 Si at 2.61 to 2.85 Å, 6 Zr at 3.30 to 3.67 Å and 2 Ti at 3.31 Å", "Si1": "2 Si at 2.41 Å, 3 Ti (2 at 2.63 and 1 at 2.85 Å) and 4 Zr (1 at 2.68, 2 at 2.72 and 1 at 2.78 Å)", "Si2": "2 Si at 2.46 Å, 4 Ti (2 at 2.61, 1 at 2.66 and 1 at 2.85 Å) and 3 Zr (2 at 2.69 and 1 at 2.85 Å)"}, "lowest_mixture_of_other_formulas": [{"formula": "TiSi", "space_group": "Pnma", "share_of_atoms": 0.5, "formation_energy_eV_per_atom": -0.796, "structure_is_from": "the Materials Project"}, {"formula": "ZrSi", "space_group": "Cmcm", "share_of_atoms": 0.5, "formation_energy_eV_per_atom": -0.98, "structure_is_from": "the Materials Project"}], "energy_above_that_mixture_meV_per_atom": 38}, "structure": {"cell": {"a": 5.17, "b": 3.711, "c": 6.795, "beta": 91.18}, "sites": [["Zr", "2e", 0.1289, 0.25, 0.178], ["Ti", "2e", 0.3746, 0.25, 0.6755], ["Si", "2e", 0.6357, 0.25, 0.0498], ["Si", "2e", 0.8514, 0.25, 0.5354]], "relaxed_in": "r²SCAN", "before_relaxation": {"source": "a calculated one from the Open Quantum Materials Database", "space_group": "P2_1/m", "cell": {"a": 5.181, "b": 3.723, "c": 6.812, "beta": 91.2}, "sites": [["Zr", "2e", 0.1294, 0.25, 0.1783], ["Ti", "2e", 0.3748, 0.25, 0.676], ["Si", "2e", 0.6364, 0.25, 0.0504], ["Si", "2e", 0.8495, 0.25, 0.5348]]}}, "notes_on_the_results": {"notes": ["Another structure of this formula, one from OQMD in space group Pmn2_1, lies 17 meV per atom below the crystal. That structure has a formation energy of −0.868 eV per atom and 16.2 Å³ per atom, and is listed with 8 atoms in its primitive cell. On its own mesh of k-points, that structure's gap is zero in r²SCAN.", "No lower state came from starting with parallel spins.", "It has no gap, as the valence and conduction bands overlap, by at least 0.55 eV."]}, "run_times": {"relaxation_and_ground_state": ["The learned potential PET-MAD, first guess at the structure, which DFT may not use (8 atoms): 11 s on 4 vCPUs (AMD EPYC).", "r²SCAN single point, 4 runs (8 atoms): from 8 s (240 k-points, light settings) to 18 s (240 k-points, spin-polarised, light settings) on 4 vCPUs (AMD EPYC), summing to 54 s.", "r²SCAN single point (8 atoms, 700 k-points): 9 s on 16 vCPUs (AMD EPYC).", "r²SCAN relaxation (8 atoms, 280 k-points, 6 steps): 8 s on 16 vCPUs (AMD EPYC).", "r²SCAN single point with band energies, 2 runs (8 atoms, 336 k-points): 10 s (bands at 452 k-points) and 37 s (bands at 1,589 k-points) on 16 vCPUs.", "r²SCAN single point with band energies, 2 runs (8 atoms, 336 k-points, bands at 30 k-points): 16 s each on 4 vCPUs (AMD EPYC).", "Together these used 24 vCPU-minutes."]}}